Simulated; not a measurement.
{"formula": "TlMnScTe3", "space_group": "Cmcm", "property": "relaxed structure and formation energy", "method": {"name": "r²SCAN+rVV10", "program": "our DFT code"}, "notes": ["A learned potential took the relaxation's first steps, and DFT finished it. No distortion of lower symmetry was looked for, except any that an order of spins or orbitals brings, so the crystal may be unstable against one.", "The values with spin–orbit coupling rest on a further run, with no atom moved and the spins started along c. All the others leave it out. In our tests on six compounds, our DFT code and VASP differed by 0.01 eV per atom on average in the coupling's effect on the formation energy.", "The hull is built from a list of measured and predicted phases of these elements, in the same method. Most of those were relaxed by a learned potential and then loosely by DFT, which in a few left the potential's cell as it was.", "In our tests the cohesive energies of 22 transition metals missed by 0.4 eV per atom on average, and a compound carries its elements' errors in proportion.", "Without spin–orbit coupling, which lowers free atoms of Tl, Pb, Bi and Po, the cohesive energy is too high.", "A label such as Te1 counts that element's sites, in the structure's order.", "Our list of phases has no other structure of this formula, so none was compared.", "Its gap is called direct or indirect in the zone of the magnetic cell, which is twice as large as the crystal's primitive cell and folds its bands.", "Without a U, the gap in r²SCAN+rVV10 of a compound with moments on an open d shell can be several times too narrow.", "With spin–orbit coupling a gap in r²SCAN+rVV10 is usually too narrow, so it needn't be nearer the real one than the gap without.", "r²SCAN+rVV10 can choose the wrong magnetic order, or give one to a crystal that really has none."], "caution": "Some of these results are doubtful; see the notes after them.", "values": {"formation_energy_eV_per_atom": -0.899, "energy_above_hull_meV_per_atom": 9, "cohesive_energy_eV_per_atom": 3.82, "band_gap_eV": 1.18, "gap_is_direct": false, "least_direct_gap_eV": 1.21, "density_g_per_cm3": 6.4, "volume_Å3_per_atom": 29.7, "magnetic_order": "antiferromagnetic", "kind_of_order_is_decided_in_this_method": true, "net_moment_μB_per_formula_unit": 0.0, "formation_energy_with_spin_orbit_eV_per_atom": -0.868, "band_gap_with_spin_orbit_eV": 1.05, "dimensions_of_bonding": 3, "is_polar": false, "nearest_neighbours_Å": {"Mn–Te": 2.66, "Sc–Te": 2.96, "Tl–Te": 3.49}, "neighbours": {"Tl": "8 Te (2 at 3.49, 4 at 3.54 and 2 at 3.79 Å) and 2 Mn at 3.74 Å", "Mn": "4 Te (2 at 2.66 and 2 at 2.70 Å) [MnTe₄ tetrahedron, angles 103 to 117°]", "Sc": "6 Te (4 at 2.96 and 2 at 2.99 Å) [ScTe₆ octahedron, angles 86 to 94°]", "Te1": "2 Mn at 2.70 Å (103° apart), 2 Sc at 2.99 Å and 2 Tl at 3.49 Å", "Te2": "1 Mn at 2.66 Å, 2 Sc at 2.96 Å and 3 Tl (2 at 3.54 and 1 at 3.79 Å)"}, "shortest_distances_of_other_pairs_Å": {"Mn–Sc": 3.56}, "lowest_mixture_of_other_formulas": [{"formula": "TlScTe2", "space_group": "R-3m", "share_of_atoms": 0.667, "formation_energy_eV_per_atom": -1.079, "structure_is_from": "the Materials Project"}, {"formula": "MnTe", "space_group": "P4/nmm", "share_of_atoms": 0.333, "formation_energy_eV_per_atom": -0.568, "structure_is_from": "our own calculations"}], "energy_above_that_mixture_meV_per_atom": 9}, "structure": {"cell": {"a": 4.22, "b": 15.114, "c": 11.176}, "sites": [["Tl", "4c", 0, 0.2455, 0.25], ["Mn", "4c", 0, 0.5408, 0.25], ["Sc", "4a", 0, 0, 0], ["Te", "4c", 0, 0.9296, 0.25], ["Te", "8f", 0, 0.3673, 0.5469]], "relaxed_in": "r²SCAN+rVV10", "before_relaxation": {"source": "a calculated one from the Alexandria database", "space_group": "Cmcm", "cell": {"a": 4.238, "b": 15.583, "c": 11.195}, "sites": [["Tl", "4c", 0, 0.2422, 0.25], ["Mn", "4c", 0, 0.5381, 0.25], ["Sc", "4a", 0, 0, 0], ["Te", "4c", 0, 0.9291, 0.25], ["Te", "8f", 0, 0.3707, 0.5487]]}}, "notes_on_the_results": {"notes": ["Through its 8 Te, Tl shares faces with 2 Tl, edges with 4 Tl, 3 Mn and 6 Sc, and corners with 4 Mn and 4 Sc. Through its 4 Te, Mn shares edges with 3 Tl and 4 Sc, and corners with 4 Tl and 2 Mn (Mn–Te–Mn 103°). Through its 6 Te, Sc shares edges with 6 Tl, 4 Mn and 2 Sc, and corners with 4 Tl and 2 Sc (Sc–Te–Sc 138°).", "The formation energy is relative to hcp Tl, antiferromagnetic δ-Mn (lower in r²SCAN+rVV10 than its usual form), hcp Sc (ferromagnetic in r²SCAN+rVV10, unlike the real metal; the moments lower that metal by about 40 meV per Sc atom) and trigonal Te.", "The MnTe in the mixture lies 12 meV per atom below its usual form, which is in space group P6_3/mmc (COD 1537607).", "Its band edges weren't searched for again with spin–orbit coupling, so its gap with that may be too wide."], "on_the_method": {"known_error": "On compounds with a large volume per atom in our tests, it missed measured formation enthalpies by 0.06 eV per atom and volumes by 1.7% on average. Its competing phases and elements may have used any of our builds. Put on one zero, their energies agreed within 0.13 meV per atom in nine of ten, but about one magnetic run in fifty ended in another state."}}, "run_times": {"relaxation_and_ground_state": ["The learned potential PET-OMat, first guess at the structure, which DFT may not use (12 atoms): 11 s on 4 vCPUs (AMD EPYC).", "Our DFT code, r²SCAN+rVV10 single point, 4 runs (12 atoms, spin-polarised): from 14 s (24 k-points) to 28 s (48 k-points, light settings) on 4 vCPUs (Intel Xeon), summing to 87 s.", "Our DFT code, r²SCAN+rVV10 single point, 8 runs (spin-polarised): from 14 s to 32 s (both of those: 24 atoms, 24 k-points, light settings) on 16 vCPUs (Intel Xeon), summing to 2.8 min.", "Our DFT code, r²SCAN+rVV10 relaxation, 4 runs (spin-polarised): from 26 s (12 atoms, 120 k-points, 2 steps) to 96 s (24 atoms, 60 k-points, 3 steps) on 16 vCPUs (Intel Xeon), summing to 3.4 min.", "Our DFT code, r²SCAN+rVV10 single point with band energies, 4 runs (24 atoms, spin-polarised): from 34 s (8 k-points, bands at 14 k-points) to 3.7 min (60 k-points, bands at 70 k-points) on 16 vCPUs (Intel Xeon), summing to 7.7 min.", "Our DFT code, r²SCAN+rVV10+SOC single point with band energies (24 atoms, 8 k-points, bands at 14 k-points): 1.9 min on 16 vCPUs (Intel Xeon).", "Together these used 4.3 vCPU-hours."]}}